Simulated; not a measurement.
{"formula": "MgZnSe2", "space_group": "Pmn2_1", "property": "infrared spectrum", "method": {"name": "r²SCAN+rVV10, from the harmonic vibrations at Γ and the Born charges, with the response to a field in r²SCAN", "program": "dft", "known_error": "In our tests of r²SCAN on 200 measured infrared and Raman lines of 41 crystals, half of the frequencies were within 1.6% and nine in ten within 7%, soft ones worst, but no intensity was compared with a measurement."}, "notes": ["By symmetry, the optical modes are 4A2, seen in Raman spectra alone; and 7A1 + 3B1 + 7B2, seen in both Raman and infrared spectra.", "Only a few kinds of bond are examined in naming a mode's motion, so it may also stretch others.", "The lines are at their harmonic, transverse frequencies. Stability away from Γ wasn't calculated. Intensities are areas, averaged over directions and for a mole of the formula as it's written. A relative one has the largest as 100, and is null where symmetry forbids the line. Brackets give the direction of the field that is absorbed. Only the main shares of the kinetic energy are given.", "The remaining notes are on the crystal's structure and ground state.", "The gap in r²SCAN+rVV10 is typically 20 to 30% too narrow, by our tests."], "caution": "Some of these results are doubtful; see the notes after them.", "structure": {"cell": {"a": 4.079, "b": 7.131, "c": 6.657}, "sites": [["Mg", "2a", 0, 0.0864, 0], ["Zn", "2a", 0, 0.4209, 0.499], ["Se", "2a", 0, 0.0958, 0.6168], ["Se", "2a", 0, 0.4262, 0.129]], "relaxed_in": "r²SCAN+rVV10", "starting_structure": "a calculated one from the Alexandria database"}, "values": {"infrared_active_lines": 17, "strongest_line_cm-1": 279, "its_intensity_km_per_mol": 191, "total_intensity_km_per_mol": 915, "highest_polar_longitudinal_frequency_cm-1": 338, "lines": [{"frequency_cm-1": 53, "symmetry": "B1 (∥ a)", "relative_intensity": 0, "raman_active": true, "kinetic_energy": "Se 65%, Zn 21%"}, {"frequency_cm-1": 54, "symmetry": "A1 (∥ c)", "relative_intensity": 0, "raman_active": true, "kinetic_energy": "Se 61%, Zn 28%"}, {"frequency_cm-1": 54, "symmetry": "A2", "relative_intensity": null, "raman_active": true, "kinetic_energy": "Se 60%, Zn 31%"}, {"frequency_cm-1": 73, "symmetry": "A2", "relative_intensity": null, "raman_active": true, "kinetic_energy": "Se 58%, Zn 27%"}, {"frequency_cm-1": 81, "symmetry": "A1 (∥ c)", "relative_intensity": 0, "raman_active": true, "kinetic_energy": "Se 60%, Zn 26%"}, {"frequency_cm-1": 100, "symmetry": "B2 (∥ b)", "relative_intensity": 0, "raman_active": true, "kinetic_energy": "Se 49%, Zn 38%"}, {"frequency_cm-1": 151, "symmetry": "A1 (∥ c)", "relative_intensity": 0, "raman_active": true, "kinetic_energy": "Se 75%, Zn 21%"}, {"frequency_cm-1": 167, "symmetry": "B2 (∥ b)", "relative_intensity": 0, "raman_active": true, "kinetic_energy": "Se 72%, Zn 26%"}, {"frequency_cm-1": 183, "symmetry": "B2 (∥ b)", "relative_intensity": 0, "raman_active": true, "kinetic_energy": "Se 94%"}, {"frequency_cm-1": 193, "symmetry": "B2 (∥ b)", "relative_intensity": 37, "raman_active": true, "kinetic_energy": "Zn 66%, Se 33%", "motion": "stretches Zn–Se"}, {"frequency_cm-1": 194, "symmetry": "A2", "relative_intensity": null, "raman_active": true, "kinetic_energy": "Se 58%, Zn 42%", "motion": "stretches Zn–Se"}, {"frequency_cm-1": 196, "symmetry": "B1 (∥ a)", "relative_intensity": 61, "raman_active": true, "kinetic_energy": "Zn 52%, Se 48%", "motion": "stretches Zn–Se"}, {"frequency_cm-1": 200, "symmetry": "A1 (∥ c)", "relative_intensity": 43, "raman_active": true, "kinetic_energy": "Se 50%, Zn 50%", "motion": "stretches Zn–Se"}, {"frequency_cm-1": 210, "symmetry": "A1 (∥ c)", "relative_intensity": 22, "raman_active": true, "kinetic_energy": "Se 53%, Zn 47%", "motion": "stretches Zn–Se"}, {"frequency_cm-1": 211, "symmetry": "B2 (∥ b)", "relative_intensity": 11, "raman_active": true, "kinetic_energy": "Se 61%, Zn 38%", "motion": "stretches Zn–Se"}, {"frequency_cm-1": 279, "symmetry": "A1 (∥ c)", "relative_intensity": 100, "raman_active": true, "kinetic_energy": "Mg 76%, Se 24%", "motion": "stretches Mg–Se"}, {"frequency_cm-1": 287, "symmetry": "A2", "relative_intensity": null, "raman_active": true, "kinetic_energy": "Mg 76%, Se 24%", "motion": "stretches Mg–Se"}, {"frequency_cm-1": 289, "symmetry": "B1 (∥ a)", "relative_intensity": 90, "raman_active": true, "kinetic_energy": "Mg 76%, Se 24%", "motion": "stretches Mg–Se"}, {"frequency_cm-1": 289, "symmetry": "B2 (∥ b)", "relative_intensity": 49, "raman_active": true, "kinetic_energy": "Mg 81%, Se 18%", "motion": "stretches Mg–Se"}, {"frequency_cm-1": 299, "symmetry": "A1 (∥ c)", "relative_intensity": 1, "raman_active": true, "kinetic_energy": "Mg 86%", "motion": "stretches Mg–Se"}, {"frequency_cm-1": 304, "symmetry": "B2 (∥ b)", "relative_intensity": 63, "raman_active": true, "kinetic_energy": "Mg 91%", "motion": "stretches Mg–Se"}]}, "ground_state": {"method": "r²SCAN+rVV10", "program": "dft", "energy_above_hull_meV_per_atom": 27, "magnetic_order": "none"}, "notes_on_the_results": {"notes": ["The second strongest line, at 289 cm⁻¹, is 90% as strong as the strongest, so a small error could make them change places.", "The Born charges, as means over directions and each element's atoms, are 1.91 for Mg, 2.03 for Zn and −1.97 for Se."]}, "run_times": {"this_property": ["r²SCAN+rVV10 finite-difference Γ-point phonons with their ground state (8 atoms, 90 k-points): 50 s on 16 vCPUs (AMD EPYC).", "r²SCAN DFPT permittivity and Born charges with their ground state (8 atoms, 90 k-points, further k-points of its own for the field's response): 33 s on 16 vCPUs (AMD EPYC).", "Together these used 22 vCPU-minutes."]}}